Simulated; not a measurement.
{"formula": "Na3BiO(OH)4·2H2O", "space_group": "P-1", "property": "electric field gradients and quadrupole couplings", "method": {"name": "r²SCAN+rVV10", "program": "dft", "known_error": "In our tests on 74 crystals, 83 quadrupole couplings of various elements lay typically 10% from the measured ones, and within 25% four times in five, though small ones can be far off."}, "notes": ["The gradients are for atoms at rest. Vzz is the tensor's principal value of largest size. A coupling is the size of eQVzz/h, for the isotope's tabulated quadrupole moment Q (Stone, IAEA, INDC(NDS)-0833, 2021, and for Bi arXiv:2503.19488). A site's number counts its element's sites in the structure's order. The gradients are calculated with harder PAW data than usual, which can change the gradients at elements other than Bi by about a tenth.", "Spin–orbit coupling is left out, which can move the gradients at and beside Bi. In our tests it moved some heavy elements' by next to nothing, and Bi's in Bi₂Se₃ by over half.", "Our tests had no ²H. Where water or a CH₃, NH₃ or NH₄ group turns, a measured coupling is an average, and can be far smaller.", "The remaining notes are on the crystal's structure and ground state.", "Without spin–orbit coupling, a wide gap in r²SCAN+rVV10 of an oxide of Bi is typically within about 10% of the measured edge of absorption.", "With spin–orbit coupling a gap in r²SCAN+rVV10 is usually too narrow, so it needn't be nearer the real one than the gap without."], "caution": "Some of these results are doubtful; see the notes after them.", "structure": {"cell": {"a": 6.748, "b": 7.412, "c": 8.024, "alpha": 90.73, "beta": 92.54, "gamma": 115.79}, "sites": [["Na", "2i", 0.0501, 0.3757, 0.3705], ["Na", "2i", 0.2069, 0.1154, 0.633], ["Na", "2i", 0.3075, 0.8616, 0.3584], ["Bi", "2i", 0.4644, 0.6109, 0.6796], ["O", "2i", 0.0886, 0.3772, 0.6565], ["O", "2i", 0.1297, 0.3889, 0.084], ["O", "2i", 0.1808, 0.1206, 0.3502], ["O", "2i", 0.255, 0.799, 0.0655], ["O", "2i", 0.257, 0.1195, 0.924], ["O", "2i", 0.3305, 0.8581, 0.6597], ["O", "2i", 0.431, 0.6226, 0.4217], ["H", "2i", -0.027, 0.3236, 0.0358], ["H", "2i", 0.0492, 0.352, 0.7712], ["H", "2i", 0.2482, 0.004, 0.9931], ["H", "2i", 0.1273, 0.0873, 0.2351], ["H", "2i", 0.1825, 0.5354, 0.0751], ["H", "2i", 0.2218, 0.2126, 0.9894], ["H", "2i", 0.3224, 0.8821, 0.7776], ["H", "2i", 0.404, 0.8161, 0.0514]], "relaxed_in": "r²SCAN+rVV10", "starting_structure": "a measured one from the Crystallography Open Database"}, "values": {"sites": {"Na1": {"Vzz_1e21_V_per_m2": -0.25, "asymmetry": 0.25, "isotope": "23Na", "quadrupole_coupling_size_MHz": 0.617, "highest_NQR_line_MHz": 0.312}, "Na2": {"Vzz_1e21_V_per_m2": -0.43, "asymmetry": 0.76, "isotope": "23Na", "quadrupole_coupling_size_MHz": 1.09, "highest_NQR_line_MHz": 0.594}, "Na3": {"Vzz_1e21_V_per_m2": -0.77, "asymmetry": 0.51, "isotope": "23Na", "quadrupole_coupling_size_MHz": 1.93, "highest_NQR_line_MHz": 1.01}, "Bi": {"Vzz_1e21_V_per_m2": -77.5, "asymmetry": 0.14, "Vzz_axis": "along c (towards a neighbouring O)", "isotope": "209Bi", "quadrupole_coupling_size_MHz": 791, "highest_NQR_line_MHz": 132}, "O1": {"Vzz_1e21_V_per_m2": 12.3, "asymmetry": 0.38, "isotope": "17O", "quadrupole_coupling_size_MHz": 7.63, "highest_NQR_line_MHz": 2.23}, "O2": {"Vzz_1e21_V_per_m2": -11.3, "asymmetry": 0.94, "isotope": "17O", "quadrupole_coupling_size_MHz": 6.98, "highest_NQR_line_MHz": 1.87}, "O3": {"Vzz_1e21_V_per_m2": 12.8, "asymmetry": 0.4, "isotope": "17O", "quadrupole_coupling_size_MHz": 7.94, "highest_NQR_line_MHz": 2.31}, "O4": {"Vzz_1e21_V_per_m2": 12.0, "asymmetry": 0.23, "isotope": "17O", "quadrupole_coupling_size_MHz": 7.44, "highest_NQR_line_MHz": 2.21}, "O5": {"Vzz_1e21_V_per_m2": 11.7, "asymmetry": 1.0, "isotope": "17O", "quadrupole_coupling_size_MHz": 7.25, "highest_NQR_line_MHz": 1.92}, "O6": {"Vzz_1e21_V_per_m2": 12.1, "asymmetry": 0.43, "isotope": "17O", "quadrupole_coupling_size_MHz": 7.51, "highest_NQR_line_MHz": 2.18}, "O7": {"Vzz_1e21_V_per_m2": 8.04, "asymmetry": 0.34, "isotope": "17O", "quadrupole_coupling_size_MHz": 4.98, "highest_NQR_line_MHz": 1.46}, "H1": {"Vzz_1e21_V_per_m2": 2.31, "asymmetry": 0.15, "isotope": "2H", "quadrupole_coupling_size_MHz": 0.159, "highest_NQR_line_MHz": 0.126}, "H2": {"Vzz_1e21_V_per_m2": 4.21, "asymmetry": 0.03, "isotope": "2H", "quadrupole_coupling_size_MHz": 0.291, "highest_NQR_line_MHz": 0.22}, "H3": {"Vzz_1e21_V_per_m2": 2.35, "asymmetry": 0.15, "isotope": "2H", "quadrupole_coupling_size_MHz": 0.163, "highest_NQR_line_MHz": 0.128}, "H4": {"Vzz_1e21_V_per_m2": 4.33, "asymmetry": 0.05, "isotope": "2H", "quadrupole_coupling_size_MHz": 0.299, "highest_NQR_line_MHz": 0.228}, "H5": {"Vzz_1e21_V_per_m2": 3.01, "asymmetry": 0.13, "isotope": "2H", "quadrupole_coupling_size_MHz": 0.208, "highest_NQR_line_MHz": 0.163}, "H6": {"Vzz_1e21_V_per_m2": 3.5, "asymmetry": 0.11, "isotope": "2H", "quadrupole_coupling_size_MHz": 0.242, "highest_NQR_line_MHz": 0.188}, "H7": {"Vzz_1e21_V_per_m2": 4.17, "asymmetry": 0.05, "isotope": "2H", "quadrupole_coupling_size_MHz": 0.288, "highest_NQR_line_MHz": 0.219}, "H8": {"Vzz_1e21_V_per_m2": 4.09, "asymmetry": 0.02, "isotope": "2H", "quadrupole_coupling_size_MHz": 0.283, "highest_NQR_line_MHz": 0.214}}}, "ground_state": {"method": "r²SCAN+rVV10", "program": "dft", "energy_above_hull_meV_per_atom": 0, "magnetic_order": "none"}, "notes_on_the_results": {"notes": ["By Löwdin's projections, Bi's p orbital along the axis of Vzz holds 0.72 electrons, and the two across it 0.54 each on average. These counts move charge from anions to cations, so they compare only between sites with like neighbours, and to about 0.03 electron. In our tests an imbalance of under 0.2 electron followed the gradient poorly.", "Where the asymmetry is near 1, Vzz's sign and axis say little.", "The remaining notes are on the crystal's structure and ground state.", "Its volume ends 6% smaller than in the measured structure from which it began. The calculation leaves out thermal and zero-point expansion."]}, "run_times": {"this_property": ["r²SCAN+rVV10 single point with electric field gradients (38 atoms, 120 k-points, 800 eV cutoff): 45 s on 16 vCPUs (AMD EPYC).", "r²SCAN+rVV10 single point (38 atoms, 120 k-points): 27 s on 16 vCPUs (AMD EPYC).", "Together these used 19 vCPU-minutes."]}}